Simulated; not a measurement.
{"conductor": "HfN (rock salt)", "boundary": "Σ3 (110) twist boundary", "disorientation_deg": 60.0, "series": ["The resistance of grain boundaries in HfN (rock salt): twist on (110)", "The resistance of the Σ3 (110) twist boundary in cubic conductors"], "method": "Landauer transmission at zero bias between two semi-infinite perfect crystals, from plane-wave PAW DFT in our DFT code, in r²SCAN, PBEsol, LAK (the meta-GGA of Lebeda, Aschebrock and Kümmel) and PBEsol+SOC (with spin–orbit coupling), all on one structure. The junction's potential comes from a slab of 182 atoms, with about 15 Å or more of each crystal, k-points that span 57 Å or more, Fermi–Dirac occupations at 300 K and no search for lower electronic states. Each crystal's potential comes from a bulk run of its own. The plane waves fade out smoothly around 510 eV in r²SCAN, 480 eV in PBEsol, 570 eV in LAK and 480 eV in PBEsol+SOC. The conductance per area, G, is averaged over the electrons' energies at 300 K, with the atoms at rest, and is summed over 492 inequivalent k-points in r²SCAN, which the program refined. With G₁ and G₂ the perfect crystals' ballistic conductances, the specific resistance is 1/G − (1/G₁ + 1/G₂)/2, a formula that takes the arriving electrons' directions to be randomised. 1 fΩ m² is 10⁻¹⁵ Ω m². In r²SCAN, PBEsol, LAK and PBEsol+SOC we left out the program's second self-consistent run, at 300 K and on refined k-points.", "structure_found_by": "The clean boundary is flat, ordered and at 0 K. 2,192 trials on interatomic potentials, ranked by the learned potential PET-MAD, proposed its forms, at the crystal's own composition. r²SCAN relaxed the best in a periodic bicrystal, whose boundaries are about 14 Å apart, and this is the lowest that ended soundly, or the simplest that ties with it. It was then set between two perfect crystals at r²SCAN's lattice, which were held at the offset of that bicrystal's grains, and r²SCAN relaxed the 21 Å between them again, in a slab with about 7 Å or more of each.", "tests": "On 15 ordered grain boundaries in 11 conductors, 25 Å of each crystal in the slab changed the resistance by at most 0.5%. Relaxing a region about 10 Å thicker around each of those boundaries changed its resistance by at most 2%. As a second code, SIESTA with TBtrans repeated 200 of our smaller ordered boundaries in PBEsol, on the same structures and by the same formula. Of those, 95 had a guest, and 183 were drawn at random. It gave no result on 2 more. Our DFT code's whole resistance differed from SIESTA's by a median 1.3%, and by at most 20%.", "lab_check": "We found no usable measurement of the resistance of a boundary or fault in such a compound. On elemental metals' clean boundaries this method missed its lab check, as in earlier studies, since real polycrystals resisted up to several times as much.", "doubts": ["Some of these results are doubtful; see the notes after them."], "results": {"r²SCAN": {"specific_resistance_fOhm_m2": 2.47, "conductance_per_fOhm_m2": 0.2997, "perfect_crystal's_ballistic_conductance_per_fOhm_m2": 1.16, "percent_of_channels_reflected": 74.1, "percent_that_must_reflect_for_want_of_a_channel_at_the_same_wavevector_of_this_cell": 9.0, "program's_estimate_of_the_k_sum's_error_in_the_conductance_percent": 0.3}, "PBEsol": {"specific_resistance_fOhm_m2": 2.46, "conductance_per_fOhm_m2": 0.3008, "perfect_crystal's_ballistic_conductance_per_fOhm_m2": 1.16, "percent_of_channels_reflected": 74.1, "percent_that_must_reflect_for_want_of_a_channel_at_the_same_wavevector_of_this_cell": 9.0, "program's_estimate_of_the_k_sum's_error_in_the_conductance_percent": 0.4}, "LAK": {"specific_resistance_fOhm_m2": 2.44, "conductance_per_fOhm_m2": 0.3019, "perfect_crystal's_ballistic_conductance_per_fOhm_m2": 1.15, "percent_of_channels_reflected": 73.7, "percent_that_must_reflect_for_want_of_a_channel_at_the_same_wavevector_of_this_cell": 9.0, "program's_estimate_of_the_k_sum's_error_in_the_conductance_percent": 0.3}, "PBEsol+SOC": {"specific_resistance_fOhm_m2": 2.49, "conductance_per_fOhm_m2": 0.2963, "perfect_crystal's_ballistic_conductance_per_fOhm_m2": 1.13, "percent_of_channels_reflected": 73.8, "percent_that_must_reflect_for_want_of_a_channel_at_the_same_wavevector_of_this_cell": 9.0, "program's_estimate_of_the_k_sum's_error_in_the_conductance_percent": 0.5}}, "range_across_methods_as_percent_of_their_mean": 1.9, "resistivity_that_one_such_boundary_across_a_line_every_10_nm_would_add_uOhm_cm": {"r²SCAN": 24.7, "PBEsol": 24.6, "LAK": 24.4, "PBEsol+SOC": 24.9}, "copper_calculated_likewise": {"boundary": "Σ5 (210)[001] symmetric tilt boundary", "specific_resistance_fOhm_m2": {"r²SCAN": 0.142, "PBEsol": 0.14, "LAK": 0.146}, "this_boundary's_over_that": {"r²SCAN": 17, "PBEsol": 18, "LAK": 17}}, "the_boundary": {"about": "In r²SCAN, for the clean boundary in the periodic bicrystal. A bond joins unlike atoms within 2.83 Å. An atom is disturbed if its neighbours lie, as a root mean square, over a tenth of the shortest bond from their places in either grain.", "lattice_constants_A": [4.525, 4.525, 4.525], "energy_J_m2": 1.79, "excess_volume_A3_per_A2": 0.95, "repeat's_area_A2": 43.4, "the_boundary's_plane_is": "no mirror or glide plane", "disturbed_atoms_per_nm2": 55.2, "net_bonds_missing_per_nm2": 23.0, "shortest_distances_A": {"bicrystal": {"Hf–Hf": 3.08, "Hf–N": 2.1, "N–N": 3.0}, "bulk": {"Hf–Hf": 3.2, "Hf–N": 2.26, "N–N": 3.2}}}, "its_electrons": {"method": "r²SCAN", "percent_reflected_at_0.15_eV_below_the_Fermi_level_at_it_and_0.15_eV_above": [75, 74, 73], "least_and_most_Bader_charge_e": {"between_the_crystals": {"N": [-2.04, -1.83], "Hf": [1.39, 2.21]}, "in_the_lower_crystal": {"N": -2.03, "Hf": 2.02}}}, "structure": {"repeat_in_the_plane_A": [[5.5424, 0.0, 0.0], [0.0, 7.8381, 0.0]], "lower_crystal": {"fills_the_heights_below_A": 4.717, "vectors_A": [[-1.8475, -2.6127, 0.0], [3.6949, -2.6127, 0.0], [-0.9237, 2.6127, 1.5999]], "atoms_A": [["Hf", -1.386, 7.838, 3.917], ["N", 0.462, 6.532, 7.117]]}, "atoms_between_A": [["N", 1.383, 3.918, 5.519], ["N", 5.081, 1.312, 5.518], ["N", 3.234, 6.532, 5.511], ["Hf", 3.227, 2.612, 5.532], ["Hf", 1.383, -0.009, 5.536], ["Hf", 5.088, 5.236, 5.544], ["N", 0.46, 6.528, 7.137], ["N", 4.15, 3.917, 7.115], ["N", 2.311, 1.306, 7.127], ["Hf", 2.311, 5.235, 7.096], ["Hf", 0.459, 2.61, 7.104], ["Hf", 4.159, -0.001, 7.094], ["N", 5.079, 1.301, 8.68], ["Hf", 5.062, 5.217, 8.714], ["N", 1.382, 3.933, 8.721], ["Hf", 1.392, 7.824, 8.716], ["N", 3.238, 6.536, 8.742], ["Hf", 3.231, 2.623, 8.727], ["N", 4.161, 3.938, 10.298], ["Hf", 0.428, 2.597, 10.321], ["Hf", 4.197, 0.036, 10.336], ["N", 2.301, 1.292, 10.338], ["N", 0.456, 6.508, 10.355], ["Hf", 2.293, 5.211, 10.412], ["N", 1.353, 3.897, 11.861], ["Hf", 3.198, 2.647, 11.875], ["N", 3.266, 6.603, 11.91], ["Hf", 5.097, 5.239, 11.915], ["N", 5.111, 1.277, 11.917], ["Hf", 1.406, 0.001, 12.025], ["N", 0.325, 6.566, 13.396], ["N", 2.346, 1.34, 13.419], ["Hf", 0.499, 2.656, 13.474], ["Hf", 4.047, 7.71, 13.602], ["Hf", 1.272, 5.461, 14.916], ["Hf", 3.267, 2.681, 15.05], ["N", 5.113, 3.997, 15.098], ["N", 3.092, 6.607, 15.121], ["Hf", 4.174, 5.334, 16.495], ["Hf", 2.321, 0.092, 16.604], ["N", 2.338, 4.058, 16.606], ["N", 0.491, 6.574, 16.611], ["Hf", 0.424, 2.693, 16.646], ["N", 4.115, 1.441, 16.662], ["Hf", 5.059, 0.124, 18.118], ["N", 3.223, 6.668, 18.164], ["N", 5.065, 4.045, 18.18], ["Hf", 1.419, 5.302, 18.195], ["Hf", 3.196, 2.742, 18.21], ["N", 1.383, 1.397, 18.216], ["N", 0.459, 6.641, 19.776], ["N", 4.147, 1.403, 19.799], ["Hf", 0.454, 2.714, 19.785], ["Hf", 4.156, 5.35, 19.789], ["Hf", 2.283, 0.121, 19.792], ["N", 2.303, 4.034, 19.84], ["N", 3.224, 6.644, 21.387], ["N", 5.072, 4.035, 21.395], ["N", 1.373, 1.419, 21.407], ["Hf", 3.224, 2.727, 21.404], ["Hf", 1.379, 5.337, 21.414], ["Hf", 5.076, 0.1, 21.411], ["N", 4.145, 1.419, 22.995], ["N", 2.304, 4.023, 22.994], ["N", 0.453, 6.645, 23.001], ["Hf", 2.307, 0.104, 23.005], ["Hf", 0.449, 2.723, 23.017], ["Hf", 4.146, 5.343, 23.016], ["N", 1.379, 1.415, 24.598], ["N", 5.069, 4.031, 24.604], ["N", 3.223, 6.644, 24.609], ["Hf", 5.07, 0.112, 24.582], ["Hf", 3.225, 2.726, 24.585], ["Hf", 1.375, 5.336, 24.574]], "upper_crystal": {"fills_the_heights_above_A": 25.403, "vectors_A": [[1.8475, -2.6127, 0.0], [3.6949, 2.6127, 0.0], [-2.7712, 0.0, 1.5999]], "atoms_A": [["Hf", 5.071, 7.949, 21.403], ["N", 6.918, 9.256, 24.603]]}}, "notes_on_the_results": {"doubts": ["In the transmission's longer slab r²SCAN leaves a force of 0.29 eV/Å on a relaxed atom."]}, "run_times": ["r²SCAN relaxation between two leads, in our DFT code (122 atoms): 426 s on 32 vCPUs (AMD EPYC 9755).", "r²SCAN transmission in our DFT code, in which at least one calculation stopped for want of memory: 1,305 s on 32 vCPUs (Intel Xeon).", "r²SCAN transmission in our DFT code (182 atoms): 166 s on one H100.", "PBEsol transmission in our DFT code, in which at least one calculation stopped for want of memory: 1,008 s on 32 vCPUs (Intel Xeon).", "PBEsol transmission in our DFT code (182 atoms): 146 s on one H100.", "LAK transmission in our DFT code, in which at least one calculation stopped for want of memory: 427 s on 32 vCPUs (Intel Xeon).", "LAK transmission in our DFT code (182 atoms): 206 s on one H100.", "transmission in our DFT code, with no result as it ran out of memory: 251 s on one H100.", "PBEsol+SOC transmission in our DFT code, in which at least one calculation stopped for want of memory: 606 s on 32 vCPUs (Intel Xeon).", "PBEsol+SOC transmission in our DFT code (182 atoms): 1,004 s on one H100."]}